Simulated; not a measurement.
{"formula": "Ba3PaV2O9", "space_group": "Cm", "property": "relaxed structure and formation energy", "method": {"name": "r²SCAN+U (U = 1 eV on V)", "program": "dft", "known_error": "On oxides and halides with a U in our tests, it missed measured formation enthalpies by 0.03 eV per atom and volumes by 1% on average."}, "notes": ["A learned potential took the relaxation's first steps, and DFT finished it. No distortion of lower symmetry was looked for, except any that an order of spins or orbitals brings, so the crystal may be unstable against one.", "The values with spin–orbit coupling rest on a further run, with no atom moved and the spins started along c. All the others leave it out. With Pa to Cm we haven't tested the coupling's effect on the formation energy against measurement, and it can differ much between functionals and between programs.", "The hull is built from a list of measured and predicted phases of these elements, in the same method. Most of those were relaxed by a learned potential and then loosely by DFT, which in a few left the potential's cell as it was.", "The energies of the metals with a U, and of O₂, F₂ and Cl₂, each have a shift that is fitted to measured formation enthalpies.", "A label such as Ba1 counts that element's sites, in the structure's order.", "The formation energy is relative to bcc Ba, tetragonal Pa, V's fitted energy and O₂'s fitted energy.", "Our list of phases has no other structure of this formula, so none was compared.", "Few compounds of Pa have been made, so a missing competing phase is likelier than usual.", "Protactinium has no stable isotope, so this crystal is radioactive.", "In our tests on oxides, the gap in r²SCAN with a U missed measured ones by 0.5 eV on average, and was about as often too wide as too narrow.", "r²SCAN+U can choose the wrong magnetic order, or give one to a crystal that really has none.", "With a U, an order of the d orbitals can distort a crystal far more than it really does."], "caution": "Some of these results are doubtful; see the notes after them.", "values": {"formation_energy_eV_per_atom": -3.221, "energy_above_hull_meV_per_atom": 20, "band_gap_eV": 0.85, "gap_is_direct": false, "least_direct_gap_eV": 0.94, "density_g_per_cm3": 7.04, "volume_Å3_per_atom": 13.99, "magnetic_order": "ferromagnetic", "kind_of_order_is_decided_in_this_method": true, "net_moment_μB_per_formula_unit": 3.0, "formation_energy_with_spin_orbit_eV_per_atom": -3.23, "band_gap_with_spin_orbit_eV": 0.84, "dimensions_of_bonding": 3, "is_polar": true, "nearest_neighbours_Å": {"V–O": 1.82, "Pa–O": 2.14, "Ba–O": 2.82}, "neighbours": {"Ba1, Ba2 and Ba3": "12 O at 2.82 to 3.05 Å [BaO₁₂ cuboctahedron]", "Pa": "6 O at 2.14 to 2.19 Å [PaO₆ octahedron]", "V1": "6 O at 1.99 to 2.17 Å [VO₆ octahedron, angles 86 to 94°]", "V2": "6 O at 1.82 to 2.04 Å [VO₆ octahedron, uneven bonds, angles 85 to 96°]", "O1, O2, O5 and O6": "1 V at 2.02 to 2.04 Å, 1 Pa at 2.14 to 2.19 Å and 4 Ba at 2.88 to 3.05 Å", "O3": "2 V at 1.82 and 2.17 Å (180° apart) and 4 Ba (1 at 2.84, 1 at 2.86 and 2 at 2.91 Å)", "O4": "2 V at 1.99 Å (177° apart) and 4 Ba at 2.82 to 2.93 Å"}, "shortest_distances_of_other_pairs_Å": {"Ba–V": 3.35, "Ba–Pa": 3.59, "V–V": 3.98}, "lowest_mixture_of_other_formulas": [{"formula": "Ba2PaVO6", "space_group": "Fm-3m", "share_of_atoms": 0.667, "formation_energy_eV_per_atom": -3.384, "structure_is_from": "Alexandria"}, {"formula": "Ba3V2O8", "space_group": "R-3m", "share_of_atoms": 0.281, "formation_energy_eV_per_atom": -3.077, "structure_is_from": "the Materials Project"}, {"formula": "BaV10O15", "space_group": "Cmce", "share_of_atoms": 0.047, "formation_energy_eV_per_atom": -2.559, "structure_is_from": "the Materials Project"}, {"formula": "V", "share_of_atoms": 0.005}], "energy_above_that_mixture_meV_per_atom": 20}, "structure": {"cell": {"a": 10.07, "b": 5.803, "c": 7.18, "beta": 90.04}, "sites": [["Ba", "2a", 0, 0, 0], ["Ba", "2a", 0.3312, 0, 0.3185], ["Ba", "2a", 0.6643, 0, 0.637], ["Pa", "2a", 0.3327, 0, 0.8185], ["V", "2a", 0.0005, 0, 0.4696], ["V", "2a", 0.6668, 0, 0.171], ["O", "2a", 0.1617, 0, 0.6417], ["O", "2a", 0.5099, 0, 0.9958], ["O", "2a", 0.8193, 0, 0.3063], ["O", "4b", 0.0787, 0.2521, 0.3164], ["O", "4b", 0.2445, 0.2586, 0.9964], ["O", "4b", 0.4179, 0.2617, 0.6391]], "relaxed_in": "r²SCAN+U (U = 1 eV on V)", "before_relaxation": {"source": "a calculated one from the Alexandria database", "space_group": "P-3m1", "cell": {"a": 5.885, "c": 7.228}, "sites": [["Ba", "1a", 0, 0, 0], ["Ba", "2d", "1/3", "2/3", 0.3165], ["Pa", "1b", 0, 0, 0.5], ["V", "2d", "1/3", "2/3", 0.8496], ["O", "3e", 0.5, 0, 0], ["O", "6i", 0.1723, 0.8277, 0.6783]]}}, "notes_on_the_results": {"notes": ["The crystal's relaxation began in space group P-3m1 with 15 atoms in the primitive cell, and didn't keep that symmetry.", "Through their 12 O, Ba1 and Ba3 each share faces with 6 Ba, 3 Pa and 5 V, and corners with 12 Ba. Through its 12 O, Ba2 shares faces with 6 Ba, 2 Pa and 6 V, and corners with 12 Ba. Through its 6 O, Pa shares faces with 8 Ba, and corners with 6 V. Through its 6 O, each V shares faces with 8 Ba, and corners with 3 Pa and 3 V (V–O–V 177 to 180°).", "The lowest calculated mixture of competing phases rests on the fitted energy of V, with which that metal's compounds are usually off by 0.1 eV for each of its atoms, and seldom by over 0.3. Alloys and other metal-rich compounds of V are left out in r²SCAN+U, and one of them might lower the mixture.", "Occupations of the d shells' natural orbitals, out of 1 for each spin, with U = 1 eV on V: V1, majority 0.93 × 2, 0.29, 0.22, 0.21 and minority 0.24, 0.20, 0.12, 0.08 × 2; V2, majority 0.97, 0.35, 0.31 × 2, 0.28 and minority 0.30, 0.27, 0.17 × 2, 0.11.", "The electrons with a U may settle in several states, and this is the lowest that a search found in this cell. The orbitals with a U have less symmetry than the starting structure, and the atoms were free to follow.", "The band gap is indirect, from the zone-boundary point k = (1, 0, −0.5) to a point near k = (0.03, 0.62, 0). Both edges of the gap belong to the majority spin. The least direct gap within one spin lies at the zone-boundary point k = (0.5, 0.5, 0). Here k is in the reciprocal axes of the conventional cell."]}, "run_times": {"relaxation_and_ground_state": ["The learned potential PET-OMat, first guess at the structure, which DFT may not use (15 atoms): 8 s on 4 vCPUs (AMD EPYC).", "r²SCAN+U single point, 10 runs (15 atoms): from 18 s (4×4×4 k-mesh, spin-polarised) to 77 s (48 k-points, spin-polarised) on 4 vCPUs, summing to 7.5 min.", "r²SCAN+U single point, 42 runs (spin-polarised): from 12 s (30 atoms, 45 k-points, light settings) to 12 min (60 atoms, 56 k-points) on 16 vCPUs, summing to 67 min.", "r²SCAN+U single point, 2 runs (60 atoms, 144 k-points, spin-polarised): 2.7 to 17 min each on 32 vCPUs.", "r²SCAN+U search for the lowest filling of the orbitals, 4 runs (spin-polarised, light settings): from 41 s (30 atoms, 8 k-points) to 2.4 min (15 atoms, 18 k-points) on 4 vCPUs, summing to 5.7 min.", "r²SCAN+U relaxation, 18 runs (spin-polarised): from 2.0 min (15 atoms, 180 k-points, 5 steps) to 73 min (60 atoms, 30 k-points, 13 steps) on 16 vCPUs, summing to 4.9 h.", "r²SCAN+U single point with band energies, 3 runs (15 atoms, spin-polarised): from 42 s (75 k-points, bands at 21 k-points) to 2.3 min (210 k-points, bands at 324 k-points) on 16 vCPUs (Intel Xeon), summing to 5.3 min.", "r²SCAN+U+SOC single point with band energies (15 atoms, 75 k-points, bands at 21 k-points): 3.9 min on 16 vCPUs (Intel Xeon).", "Together these used 110 vCPU-hours."]}}